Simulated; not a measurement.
{"formula": "CsCdBr2F", "space_group": "P4/mmm", "property": "band gap", "method": {"name": "HSE06, without phonons or spin–orbit coupling, but for the values that name the coupling", "program": "dft", "known_error": "In our tests on 31 oxides and halides of Zn, Cd, Ga, In, Ge, Sn or Sb, HSE06's gap was nearly always narrower than the measured one, by 0.55 eV on average."}, "values": {"band_gap_eV": 2.84, "gap_type": "indirect", "valence_top_at": "A", "conduction_bottom_at": "Γ", "least_direct_gap_eV": 3.34, "least_direct_gap_at": "Γ", "band_gap_with_spin_orbit_eV": 2.8}, "structure": {"cell": {"a": 5.622, "c": 4.39}, "sites": [["Cs", "1a", 0, 0, 0], ["Cd", "1d", 0.5, 0.5, 0.5], ["Br", "2e", 0, 0.5, 0.5], ["F", "1c", 0.5, 0.5, 0]], "relaxed_in": "r²SCAN+rVV10", "starting_structure": "a calculated one from the Alexandria database"}, "ground_state": {"method": "r²SCAN+rVV10", "program": "dft", "energy_above_hull_meV_per_atom": 58, "band_gap_eV": 2.23, "magnetic_order": "none"}, "notes_on_the_results": {"notes": ["The gap with spin–orbit coupling is HSE06's, less the 0.04 eV that the coupling takes from the gap in r²SCAN on this structure."]}, "run_times": {"this_property": ["HSE06 single point with band energies (5 atoms, 64 k-points, bands at 1 k-point): 10 s on 16 vCPUs (Intel Xeon).", "r²SCAN single point, 2 runs (5 atoms): 5 s (72 k-points) and 9 s (300 k-points) on 4 vCPUs (Intel Xeon).", "r²SCAN single point with band energies, 2 runs (5 atoms, 72 k-points): 7 s (bands at 19 k-points) and 10 s (bands at 62 k-points) on 4 vCPUs (Intel Xeon).", "r²SCAN+SOC single point with band energies (5 atoms, 72 k-points, with a search for the band edges over many further k-points): 8 s on 16 vCPUs (Intel Xeon).", "Together these used 6.9 vCPU-minutes.", "Of these, the runs added for a study of the band edges with spin–orbit coupling (methods run: r²SCAN, r²SCAN+SOC) used 4.2 vCPU-minutes.", "A calculation may also rest on runs that weren't added for it."]}}